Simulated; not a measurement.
{"formula": "VF3·3H2O", "space_group": "R3m", "property": "band gap", "method": {"name": "HSE06, without phonons or spin–orbit coupling", "program": "dft", "known_error": "In our tests on seven magnetic oxides of Ti or V, HSE06's gap was 0.9 to 2.2 eV wider than the measured one."}, "notes": ["Whether the gap is direct is judged in the zone of the magnetic cell, which is twice as large as the crystal's primitive cell and folds its bands.", "Excitations within a partly filled d shell can absorb light far below this gap.", "The remaining notes are on the crystal's structure and ground state.", "r²SCAN+U+rVV10 can choose the wrong magnetic order, or give one to a crystal that really has none."], "caution": "The crystal's structure or ground state is in some doubt; see the notes after the results.", "values": {"band_gap_eV": 3.93, "gap_type": "indirect", "least_direct_gap_eV": 3.96, "sizes_of_the_largest_moments_within_atomic_spheres_μB": {"V": 1.53}}, "structure": {"cell": {"a": 7.259, "c": 7.666}, "sites": [["V", "3a", 0, 0, 0], ["O", "9b", 0.1308, 0.8692, 0.1509], ["H", "18c", 0.0618, 0.3476, 0.1691], ["F", "9b", 0.2053, 0.7947, 0.5272]], "relaxed_in": "r²SCAN+U+rVV10 (U = 1 eV on V)", "starting_structure": "a calculated one from the Materials Project"}, "ground_state": {"method": "r²SCAN+U+rVV10", "program": "dft", "energy_above_hull_meV_per_atom": 0, "band_gap_eV": 2.15, "magnetic_order": "antiferromagnetic", "kind_of_order_is_decided_in_this_method": false}, "notes_on_the_results": {"notes": ["The remaining notes are on the crystal's structure and ground state.", "The magnetic order is undecided, since the lowest states are too close to rank with confidence.", "The gap depends on the order: in r²SCAN+U+rVV10 and on the same k-points, another state, with a net moment of 2.0 μB per formula unit, has a gap that is 0.16 eV narrower."]}, "run_times": {"this_property": ["HSE06 single point with band energies (26 atoms, 50 k-points, bands at 3 k-points, spin-polarised): 68 s on 16 vCPUs (AMD EPYC)."]}}